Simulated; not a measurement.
{"formula": "CrCo2ZnN", "space_group": "P4/mmm", "property": "optical response and colour of a metal", "method": {"name": "r²SCAN", "program": "dft", "known_error": "In our tests on 21 metals, its reflectance near 633 nm missed the measured one by 4 percentage points in the median, but by 19 to 28 in copper, TiN and AuAl₂, and in an earlier test by 38 in VN."}, "notes": ["The spectrum is that of independent particles, without local fields or spin–orbit coupling. The free electrons' damping isn't calculated, but taken as 0.1 eV. The transitions between bands are smeared by 0.1 eV, and their lifetimes, which would smooth peaks and dips, are left out.", "A reflectance is a flat surface's at normal incidence, and the colour is that of its mirror reflection in daylight. They and ε are means over polarisations. The film is free-standing and has that mean ε, and the sunlight is AM1.5G. The sphere is far smaller than the wavelength, and a value for a range is a mean over photon energy. The dip is the lowest clear local minimum from 390 to 750 nm, and its place is only rough.", "These are the figures of the magnetic order that is given, and can change much with that order. The plasma energy and colour can be far off if the moments are false.", "The lowest plasmon is taken as the first energy at which ε₁ rises through zero with an ε₂ under 2, or under 5 if that zero is sharp. The strongest peak of energy loss can lie far higher. Over 8 eV ε₁ often grazes zero, so the plasmon can be many eV wide, and another zero could have counted. Its energy hasn't been tested against measurement.", "The remaining notes are on the crystal's structure and ground state.", "r²SCAN can give a metal moments that are too large, or that the real one lacks, and can choose the wrong order.", "r²SCAN puts the magnetic metals Cr, Fe and Co too low in energy beside many of their compounds, so this crystal's energy above the hull may be too high."], "values": {"unscreened_plasma_energy_of_free_electrons_eV": 2.99, "least_unscreened_plasma_energy_over_polarisations_eV": 2.27, "polarisation_of_plasmon_and_onset": "along c", "lowest_plasmon_eV": 15.02, "interband_onset_eV": null, "reflectance_percent": {"450 nm": 42, "550 nm": 47, "633 nm": 55, "650 nm": 56}, "permittivity_at_633_nm": {"ε1": -1.4, "ε2": 18}, "dip_in_reflectance": {"wavelength_nm": 410, "reflectance_percent": 38}, "interband_ε2": {"0.5 eV": 34, "0.75 eV": 40, "1 eV": 29, "1.25 eV": 24, "1.5 eV": 26, "2 eV": 17, "3 eV": 11, "5 eV": 10}, "plasmonic_quality_−ε1/ε2_at_633_nm": 0.08, "colour_CIELAB": {"L*": 75, "a*": 3, "b*": 7, "C*": 7}, "sunlight_absorbed_by_an_opaque_piece_percent": 47, "daylight_through_a_10_nm_film_percent": 30, "width_of_hyperbolic_range_eV": 0.0, "absorption_of_a_small_sphere_in_water_um2_per_um3": {"400 to 700 nm": 16, "700 to 1350 nm": 4.5}, "mean_interband_ε2_from_800_to_2500_nm": 31}, "structure": {"cell": {"a": 3.758, "c": 3.78}, "sites": [["Cr", "1a", 0, 0, 0], ["Co", "2e", 0, 0.5, 0.5], ["Zn", "1c", 0.5, 0.5, 0], ["N", "1b", 0, 0, 0.5]], "relaxed_in": "r²SCAN", "starting_structure": "a calculated one from the Alexandria database"}, "ground_state": {"method": "r²SCAN", "program": "dft", "energy_above_hull_meV_per_atom": 258, "magnetic_order": "ferromagnetic"}, "notes_on_the_results": {"notes": ["The free electrons' plasma energy is 2.99 eV (2.3 across c and 4.1 along c). The plasmon is given for light polarised along c, where the crystal conducts best. That polarisation's ε₁ first rises through zero at 0.45 eV, but with an ε₂ of 54 that is too damped to count as a plasmon. The lowest zero that is sharp, or has little loss, is the plasmon at 15.02 eV.", "Up to 8 eV, the mean ε₂ of the transitions between bands has local peaks of 40 at 0.7 eV and 14 at 3.3 eV. For light polarised along c, the ε₂ of the transitions between bands is already over 1 at 0.3 eV, the lowest energy that is looked at, so no onset is given. A clear window, in which it stays under 1 just above the plasmon, is looked for only where the plasmon lies under 5 eV.", "At 633 nm, by axis, ε is 0.98 + 20i across c and −6.2 + 16i along c. Depending on the polarisation, it reflects 52% across c and 59% along c, a contrast of 7 points.", "Between 0.5 and 5 eV, a small sphere of it in water absorbs with its most prominent peak at 2.88 eV, where its cross-section for each volume is 21 μm² per μm³ and ε is 1.8 + 8.9i for the polarisation that absorbs most. By 5 eV that cross-section has risen further, to 44. The sphere's plasmon needs ε₁ near −3.5 and a small ε₂.", "From 1.53 eV to 2.35 eV, ε₁ is negative for one polarisation and positive for another, and that is the widest of several such stretches. But to count as hyperbolic it has to be larger in size than ε₂ in both, and no such range is 0.05 eV wide. Within that stretch it comes nearest at 1.72 eV, where ε is 6.1 + 26i across c and −5.9 + 24i along c."]}, "run_times": {"this_property": ["r²SCAN single point with independent-particle optics (5 atoms, 1,600 k-points, 800-point k-mesh for the optics, 70 bands, k·p interpolation between the k-points, spin-polarised): 69 s on 4 vCPUs (AMD EPYC)."]}}